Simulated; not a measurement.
{"formula": "Ba3SnNb2O9", "space_group": "P-3m1", "property": "phonon spectrum", "method": {"name": "harmonic phonons by finite displacements in r²SCAN", "program": "Our DFT code for the forces and phonopy 4.13 for the interpolation, with our own scripts for the force constants and sums", "known_error": "In our tests of r²SCAN, 11 of 136 crystals with a measured structure had an imaginary mode, and in 7 crystals whose lowest mode was at 20i to 73i cm⁻¹, VASP's lay within 9 cm⁻¹ of it."}, "notes": ["The force constants are from frozen waves at 4 distinct wavevectors, on a superlattice that is at least 11 Å across.", "The LO–TO splitting is from Born charges and ε∞ found by perturbation theory in our DFT code with r²SCAN.", "The optical frequencies at Γ are without the shift of the longitudinal modes.", "The zone's boundary is listed only where a wave doubles the cell.", "The dispersion's lines are in the reciprocal axes of the conventional cell, and run from Γ up to the wave that doubles the primitive cell. A point with * is interpolated, which is least sure for the lowest branches, and can make a real mode imaginary. At ζ = 0 the longitudinal modes have their shift for that direction.", "A negative frequency is an imaginary one.", "The values leave out spin–orbit coupling.", "The remaining notes are on the crystal's structure and ground state.", "The gap in r²SCAN is typically 20 to 30% too narrow, by our tests."], "caution": "Some of these results are doubtful; see the notes after them.", "structure": {"cell": {"a": 5.915, "c": 7.655}, "sites": [["Ba", "1a", 0, 0, 0], ["Ba", "2d", "1/3", "2/3", 0.3035], ["Sn", "1b", 0, 0, 0.5], ["Nb", "2d", "1/3", "2/3", 0.8342], ["O", "3e", 0.5, 0, 0], ["O", "6i", 0.1746, 0.8254, 0.7045]], "relaxed_in": "r²SCAN", "starting_structure": "a calculated one from the Alexandria database"}, "values": {"has_imaginary_modes": true, "most_imaginary_frequency_cm-1": -154, "most_imaginary_at": "Γ", "highest_frequency_cm-1": 777, "optical_frequencies_at_gamma_cm-1": [-154, -154, -81, -63, 47, 47, 62, 74, 74, 74, 82, 100, 100, 108, 108, 110, 110, 114, 168, 168, 206, 206, 231, 240, 259, 259, 273, 309, 309, 381, 384, 384, 400, 418, 418, 471, 505, 505, 577, 577, 757, 757], "highest_longitudinal_frequency_at_gamma_cm-1": 766, "frequencies_at_zone_boundary_cm-1": {"L": [-139, -97, -39, 58, 63, 66, 67, 76, 78, 81, 81, 91, 91, 108, 108, 110, 122, 135, 142, 149, 173, 176, 185, 189, 212, 226, 251, 278, 279, 302, 303, 318, 356, 377, 396, 415, 426, 449, 466, 509, 545, 579, 689, 748, 759], "M": [-98, -86, -37, 22, 61, 63, 64, 66, 77, 80, 82, 93, 96, 99, 107, 118, 123, 137, 142, 150, 156, 174, 179, 200, 209, 218, 263, 265, 276, 306, 314, 328, 351, 367, 395, 424, 439, 464, 478, 490, 539, 579, 709, 739, 763], "A": [-87, -80, -80, -35, -35, 55, 55, 58, 58, 62, 67, 73, 87, 87, 103, 103, 103, 121, 121, 135, 146, 164, 164, 206, 206, 226, 226, 231, 252, 301, 301, 361, 383, 383, 391, 401, 472, 472, 472, 472, 575, 575, 657, 741, 777]}, "dispersion_cm-1": {"(ζ, 0, 0)": {"ζ = 0": [-154, -153, -81, -63, 0, 0, 0, 47, 62, 74, 74, 74, 82, 96, 100, 108, 108, 110, 110, 114, 168, 168, 177, 206, 231, 240, 259, 259, 271, 273, 309, 309, 381, 384, 384, 400, 418, 471, 491, 505, 577, 577, 691, 757, 757], "ζ = 1/4*": [-138, -121, -31, -28, 43, 52, 68, 69, 72, 78, 79, 82, 85, 95, 103, 108, 112, 118, 121, 140, 159, 164, 196, 203, 220, 232, 239, 272, 282, 283, 310, 311, 365, 375, 398, 409, 439, 464, 483, 493, 554, 580, 699, 751, 761], "ζ = 1/2": [-98, -86, -37, 22, 61, 63, 64, 66, 77, 80, 82, 93, 96, 99, 107, 118, 123, 137, 142, 150, 156, 174, 179, 200, 209, 218, 263, 265, 276, 306, 314, 328, 351, 367, 395, 424, 439, 464, 478, 490, 539, 579, 709, 739, 763]}, "(ζ, ζ, 0)": {"ζ = 0": [-154, -153, -81, -63, 0, 0, 0, 47, 62, 74, 74, 74, 82, 96, 100, 108, 108, 110, 110, 114, 168, 168, 177, 206, 231, 240, 259, 259, 271, 273, 309, 309, 381, 384, 384, 400, 418, 471, 491, 505, 577, 577, 691, 757, 757], "ζ = 1/3*": [-77, 31, 39, 39, 60, 60, 73, 73, 76, 91, 91, 92, 95, 100, 100, 108, 108, 128, 128, 154, 172, 180, 180, 193, 202, 257, 257, 258, 295, 295, 304, 336, 336, 383, 383, 429, 447, 452, 452, 537, 537, 541, 709, 753, 753], "ζ = 1/2": [-98, -86, -37, 22, 61, 63, 64, 66, 77, 80, 82, 93, 96, 99, 107, 118, 123, 137, 142, 150, 156, 174, 179, 200, 209, 218, 263, 265, 276, 306, 314, 328, 351, 367, 395, 424, 439, 464, 478, 490, 539, 579, 709, 739, 763]}, "(0, 0, ζ)": {"ζ = 0": [-154, -154, -81, 0, 0, 0, 47, 47, 62, 74, 74, 74, 77, 100, 100, 108, 108, 110, 110, 114, 168, 168, 198, 206, 206, 231, 240, 259, 259, 309, 309, 368, 381, 384, 384, 400, 418, 418, 505, 505, 577, 577, 652, 757, 766], "ζ = 1/4*": [-130, -130, -84, 25, 25, 45, 47, 47, 65, 72, 73, 73, 92, 97, 97, 102, 102, 114, 115, 115, 167, 167, 179, 205, 205, 231, 244, 244, 247, 304, 304, 364, 383, 383, 385, 401, 438, 438, 496, 496, 576, 576, 654, 748, 773], "ζ = 1/2": [-87, -80, -80, -35, -35, 55, 55, 58, 58, 62, 67, 73, 87, 87, 103, 103, 103, 121, 121, 135, 146, 164, 164, 206, 206, 226, 226, 231, 252, 301, 301, 361, 383, 383, 391, 401, 472, 472, 472, 472, 575, 575, 657, 741, 777]}}, "density_of_states": {"bin_width_cm-1": 40, "percent_of_modes": [1, 13, 17, 8, 7, 4, 7, 6, 2, 6, 3, 6, 2, 2, 2, 0, 0, 2, 3, 1], "percent_imaginary": 7.0}, "mean_frequency_cm-1": null, "zero_point_energy_meV_per_atom": null, "vibrational_entropy_J_per_K_mol_atoms": null, "isochoric_heat_capacity_J_per_K_mol_atoms": null}, "ground_state": {"method": "r²SCAN", "program": "our DFT code", "energy_above_hull_meV_per_atom": 123, "magnetic_order": "none"}, "notes_on_the_results": {"notes": ["There are imaginary modes at 4 of the 4 wavevectors that were calculated. The lowest calculated mode is 154i cm⁻¹ at Γ. It has 98% of its kinetic energy on O. O moves furthest. So the crystal would distort at 0 K, unless zero-point motion prevents it. Heat can make such a structure stable, which harmonic phonons can't show.", "The sums over the modes don't count as values, since they need every mode to be real. With every imaginary mode, which is 7.0% of all, taken as a real one of the same size, the sums over the zone give a mean frequency of 254 cm⁻¹, a zero-point energy of 47.2 meV per atom, and at 298 K an entropy of 30.0 and a heat capacity of 21.2 J/(K·mol of atoms). The lowest gap in the spectrum runs from 581 to 652 cm⁻¹."]}, "run_times": {"this_property": ["Our DFT code, r²SCAN single point (15 atoms, 144 k-points): 20 s on 4 vCPUs (Intel Xeon).", "Our DFT code, r²SCAN single point, 52 runs: from 7 s (15 atoms, 144 k-points) to 53 s (30 atoms, 72 k-points) on 16 vCPUs, summing to 24 min.", "Our DFT code, r²SCAN DFPT permittivity and Born charges with their ground state (15 atoms, 108 k-points, further k-points of its own for the field's response): 31 s on 16 vCPUs (AMD EPYC).", "phonopy, phonon spectrum and thermal properties from given force constants (15 atoms): 4 s on 4 vCPUs (AMD EPYC).", "phonopy, phonon density of states from given force constants (15 atoms): 2 s on 4 vCPUs (AMD EPYC).", "phonopy, phonon dispersion from given force constants (15 atoms): 1 s on 4 vCPUs (AMD EPYC).", "Together these used 6.5 vCPU-hours."]}}